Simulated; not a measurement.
{"formula": "C11H11IN4O", "space_group": "P-1", "property": "electric field gradients and quadrupole couplings", "method": {"name": "r²SCAN+rVV10", "program": "dft", "known_error": "In our tests on 74 crystals, 83 quadrupole couplings of various elements lay typically 10% from the measured ones, and within 25% four times in five, though small ones can be far off."}, "notes": ["The gradients are for atoms at rest. Vzz is the tensor's principal value of largest size. A coupling is the size of eQVzz/h, for the isotope's tabulated quadrupole moment Q (Stone, IAEA, INDC(NDS)-0833, 2021). A site's number counts its element's sites in the structure's order.", "Spin–orbit coupling is left out, which can move the gradients at and beside I. In our tests it moved some heavy elements' by next to nothing, and Bi's in Bi₂Se₃ by over half.", "Our tests had no ²H, and no ¹⁴N in a molecule. Where water or a CH₃, NH₃ or NH₄ group turns, a measured coupling is an average, and can be far smaller.", "The remaining notes are on the crystal's structure and ground state.", "With spin–orbit coupling a gap in r²SCAN+rVV10 is usually too narrow, so it needn't be nearer the real one than the gap without."], "caution": "Some of these results are doubtful; see the notes after them.", "values": {"sites": {"C1": {"Vzz_1e21_V_per_m2": 3.54, "asymmetry": 0.02}, "C2": {"Vzz_1e21_V_per_m2": 2.13, "asymmetry": 0.64}, "C3": {"Vzz_1e21_V_per_m2": 2.83, "asymmetry": 0.26}, "C4": {"Vzz_1e21_V_per_m2": 3.85, "asymmetry": 0.12}, "C5": {"Vzz_1e21_V_per_m2": 1.9, "asymmetry": 0.91}, "C6": {"Vzz_1e21_V_per_m2": 3.48, "asymmetry": 0.19}, "C7": {"Vzz_1e21_V_per_m2": 3.16, "asymmetry": 0.56}, "C8": {"Vzz_1e21_V_per_m2": -3.23, "asymmetry": 0.77}, "C9": {"Vzz_1e21_V_per_m2": 3.41, "asymmetry": 0.34}, "C10": {"Vzz_1e21_V_per_m2": 3.37, "asymmetry": 0.2}, "C11": {"Vzz_1e21_V_per_m2": 3.68, "asymmetry": 0.37}, "H1": {"Vzz_1e21_V_per_m2": 3.18, "asymmetry": 0.15, "isotope": "2H", "quadrupole_coupling_size_MHz": 0.22, "highest_NQR_line_MHz": 0.173}, "H2": {"Vzz_1e21_V_per_m2": 2.84, "asymmetry": 0.05, "isotope": "2H", "quadrupole_coupling_size_MHz": 0.196, "highest_NQR_line_MHz": 0.15}, "H3": {"Vzz_1e21_V_per_m2": 2.66, "asymmetry": 0.05, "isotope": "2H", "quadrupole_coupling_size_MHz": 0.184, "highest_NQR_line_MHz": 0.14}, "H4": {"Vzz_1e21_V_per_m2": 2.65, "asymmetry": 0.05, "isotope": "2H", "quadrupole_coupling_size_MHz": 0.183, "highest_NQR_line_MHz": 0.139}, "H5": {"Vzz_1e21_V_per_m2": 2.78, "asymmetry": 0.03, "isotope": "2H", "quadrupole_coupling_size_MHz": 0.192, "highest_NQR_line_MHz": 0.146}, "H6": {"Vzz_1e21_V_per_m2": 2.93, "asymmetry": 0.04, "isotope": "2H", "quadrupole_coupling_size_MHz": 0.202, "highest_NQR_line_MHz": 0.154}, "H7": {"Vzz_1e21_V_per_m2": 2.61, "asymmetry": 0.08, "isotope": "2H", "quadrupole_coupling_size_MHz": 0.18, "highest_NQR_line_MHz": 0.139}, "H8": {"Vzz_1e21_V_per_m2": 2.77, "asymmetry": 0.07, "isotope": "2H", "quadrupole_coupling_size_MHz": 0.192, "highest_NQR_line_MHz": 0.147}, "H9": {"Vzz_1e21_V_per_m2": 2.68, "asymmetry": 0.05, "isotope": "2H", "quadrupole_coupling_size_MHz": 0.185, "highest_NQR_line_MHz": 0.141}, "H10": {"Vzz_1e21_V_per_m2": 3.32, "asymmetry": 0.14, "isotope": "2H", "quadrupole_coupling_size_MHz": 0.23, "highest_NQR_line_MHz": 0.181}, "H11": {"Vzz_1e21_V_per_m2": 2.66, "asymmetry": 0.06, "isotope": "2H", "quadrupole_coupling_size_MHz": 0.184, "highest_NQR_line_MHz": 0.14}, "O": {"Vzz_1e21_V_per_m2": -14.6, "asymmetry": 0.27, "isotope": "17O", "quadrupole_coupling_size_MHz": 9.04, "highest_NQR_line_MHz": 2.67}, "N1": {"Vzz_1e21_V_per_m2": -7.77, "asymmetry": 0.42, "isotope": "14N", "quadrupole_coupling_size_MHz": 3.84, "highest_NQR_line_MHz": 3.28}, "N2": {"Vzz_1e21_V_per_m2": -8.65, "asymmetry": 0.32, "isotope": "14N", "quadrupole_coupling_size_MHz": 4.27, "highest_NQR_line_MHz": 3.54}, "N3": {"Vzz_1e21_V_per_m2": -10.9, "asymmetry": 0.59, "isotope": "14N", "quadrupole_coupling_size_MHz": 5.37, "highest_NQR_line_MHz": 4.82}, "N4": {"Vzz_1e21_V_per_m2": -7.61, "asymmetry": 0.44, "isotope": "14N", "quadrupole_coupling_size_MHz": 3.76, "highest_NQR_line_MHz": 3.24}, "I": {"Vzz_1e21_V_per_m2": -4.12, "asymmetry": 0.24, "Vzz_axis": "at 84° to the line to its nearest atom, an H", "isotope": "127I", "quadrupole_coupling_size_MHz": 68.5, "highest_NQR_line_MHz": 20.3}}}, "structure": {"cell": {"a": 7.292, "b": 8.341, "c": 10.163, "alpha": 98.25, "beta": 103.33, "gamma": 99.79}, "sites": [["C", "2i", 0.0854, 0.4108, 0.2039], ["C", "2i", 0.0947, 0.2214, 0.0056], ["C", "2i", 0.0966, 0.7741, 0.0585], ["C", "2i", 0.1054, 0.5849, 0.8591], ["C", "2i", 0.1691, 0.9307, 0.7204], ["C", "2i", 0.186, 0.3156, 0.1365], ["C", "2i", 0.1821, 0.872, 0.1932], ["C", "2i", 0.1971, 0.1176, 0.9354], ["C", "2i", 0.1824, 0.7463, 0.5367], ["C", "2i", 0.1964, 0.6757, 0.9901], ["C", "2i", 0.3826, 0.8015, 0.6386], ["H", "2i", 0.0692, 0.1483, 0.4482], ["H", "2i", 0.1579, 0.4834, 0.3057], ["H", "2i", 0.1166, 0.6182, 0.537], ["H", "2i", 0.1826, 0.5092, 0.8049], ["H", "2i", 0.1853, 0.7593, 0.4323], ["H", "2i", 0.3348, 0.3152, 0.1831], ["H", "2i", 0.3282, 0.8678, 0.2472], ["H", "2i", 0.3436, 0.6725, 0.0407], ["H", "2i", 0.4421, 0.6952, 0.664], ["H", "2i", 0.4332, 0.9415, 0.8519], ["H", "2i", 0.4837, 0.8816, 0.5993], ["O", "2i", 0.3616, 0.1021, 0.9842], ["N", "2i", 0.0744, 0.8596, 0.5926], ["N", "2i", 0.0896, 0.0292, 0.8034], ["N", "2i", 0.0969, 0.9651, 0.2606], ["N", "2i", 0.3407, 0.8953, 0.7577], ["I", "2i", 0.3782, 0.3181, 0.642]], "relaxed_in": "r²SCAN+rVV10", "starting_structure": "a measured one from the Crystallography Open Database"}, "ground_state": {"method": "r²SCAN+rVV10", "program": "dft", "energy_above_hull_meV_per_atom": 220, "magnetic_order": "none"}, "notes_on_the_results": {"notes": ["By Löwdin's projections, I's p orbital along the axis of Vzz holds 1.94 electrons, and the two across it 1.90 each on average. These counts move charge from anions to cations, so they compare only between sites with like neighbours, and to about 0.03 electron. In our tests an imbalance of under 0.2 electron followed the gradient poorly.", "Where the asymmetry is near 1, Vzz's sign and axis say little.", "The remaining notes are on the crystal's structure and ground state.", "Its volume ends 5% smaller than in the measured structure from which it began. The calculation leaves out thermal and zero-point expansion.", "In our tests on crystals of molecules, so narrow a gap in r²SCAN+rVV10 was typically 25 to 40% narrower than HSE06's, which may itself be too narrow."]}, "run_times": {"this_property": ["r²SCAN+rVV10 single point with electric field gradients (56 atoms, 72 k-points): 19 s on 16 vCPUs (AMD EPYC).", "r²SCAN+rVV10 single point (56 atoms, 72 k-points): 25 s on 16 vCPUs (AMD EPYC).", "Together these used 12 vCPU-minutes."]}}